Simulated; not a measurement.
{"formula": "Cu2GeTeS2", "space_group": "Imm2", "property": "elastic stiffness", "method": {"name": "r²SCAN, from the stresses under strains of about 1% with the atoms relaxed, at 0 K", "program": "dft", "known_error": "In our tests of r²SCAN on semiconductors and insulators without moments, the bulk modulus was typically 6% from the measured one (167 crystals), and the shear modulus 4%, mostly too high (57)."}, "notes": ["The constants are the independent ones, in Voigt's notation, with x along a and y in the plane of a and b.", "The first three moduli are a polycrystal's, as Hill's means of Reuss's and Voigt's bounds, and they give the sound speeds and the Debye temperature. The hydrostatic bulk modulus is a single crystal's, in the limit of zero pressure. The minimum conductivity is Cahill's estimate of what vibrations alone would carry in the same solid fully disordered, at high temperature, and isn't the crystal's.", "An elastically stable crystal can still have unstable vibrations.", "The values leave out spin–orbit coupling.", "The remaining notes are on the crystal's structure and ground state.", "r²SCAN puts Cu's and Ag's filled d levels too high, so such a compound's gap is typically 0.6 to 1.1 eV too narrow, and can close."], "values": {"bulk_modulus_GPa": 70.9, "shear_modulus_GPa": 33.0, "young_modulus_GPa": 85.7, "poisson_ratio": 0.3, "elastically_stable": true, "elastic_constants_GPa": {"C11": 127, "C12": 30.3, "C13": 56.8, "C22": 131, "C23": 53.1, "C33": 100, "C44": 44.5, "C55": 40.5, "C66": 19.1}, "density_g_per_cm3": 5.19, "hydrostatic_bulk_modulus_GPa": 70.9, "bulk_modulus_bounds_GPa": [70.9, 70.9], "shear_modulus_bounds_GPa": [30.7, 35.3], "universal_anisotropy_index": 0.76, "bulk_over_shear_modulus": 2.15, "young_moduli_along_x_y_z_GPa": [94.7, 103, 62.0], "linear_compressibilities_along_x_y_z_per_TPa": [4.56, 4.57, 4.98], "longitudinal_sound_speed_km_per_s": 4.7, "transverse_sound_speed_km_per_s": 2.52, "mean_sound_speed_km_per_s": 2.81, "debye_temperature_K": 304, "minimum_lattice_thermal_conductivity_W_per_m_K": 0.72}, "structure": {"cell": {"a": 3.933, "b": 11.466, "c": 5.55}, "sites": [["Cu", "4d", 0, 0.3153, 0], ["Ge", "2a", 0, 0, 0.0869], ["Te", "2b", 0, 0.5, 0.2739], ["S", "4d", 0, 0.1706, 0.2858]], "relaxed_in": "r²SCAN", "starting_structure": "a calculated one, made by putting other elements into a structure from the Materials Project or the Crystallography Open Database and relaxing it with the learned potential PET-OMat"}, "ground_state": {"method": "r²SCAN", "program": "dft", "energy_above_hull_meV_per_atom": 25, "magnetic_order": "none"}, "run_times": {"this_property": ["r²SCAN relaxation in a fixed cell for the elastic constants, 6 runs (6 atoms, 17×17×17 k-mesh): from 4.7 min (5 steps) to 6.7 min (6 steps) on 16 vCPUs (AMD EPYC), summing to 33 min."]}}